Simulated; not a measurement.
{"formula": "CaSc5Au6", "space_group": "Immm", "property": "relaxed structure and formation energy", "method": {"name": "r²SCAN", "program": "our DFT code", "known_error": "On alloys and other crystals with few anions or none in our tests, it missed measured formation enthalpies by 0.05 eV per atom and volumes by 1.5% on average. Its competing phases and elements may have used any of our builds. Put on one zero, their energies agreed within 0.13 meV per atom in nine of ten, but about one magnetic run in fifty ended in another state."}, "notes": ["A learned potential took the relaxation's first steps, and DFT finished it. No distortion of lower symmetry was looked for, except any that an order of spins or orbitals brings, so the crystal may be unstable against one.", "The values with spin–orbit coupling rest on a further run, with no atom moved. All the others leave it out. In our tests on six compounds, our DFT code and VASP differed by 0.01 eV per atom on average in the coupling's effect on the formation energy.", "The hull is built from a list of measured and predicted phases of these elements, in the same method. Most of those were relaxed by a learned potential and then loosely by DFT, which in a few left the potential's cell as it was.", "In our tests the cohesive energies of 22 transition metals missed by 0.4 eV per atom on average, and a compound carries its elements' errors in proportion.", "The states at the Fermi level are averaged over about 0.1 eV.", "A label such as Sc1 counts that element's sites, in the structure's order.", "The formation energy is relative to fcc Ca, hcp Sc (ferromagnetic in r²SCAN, unlike the real metal; the moments lower that metal by about 40 meV per Sc atom) and fcc Au.", "Our list of phases has no other structure of this formula, so none was compared."], "values": {"formation_energy_eV_per_atom": -0.838, "energy_above_hull_meV_per_atom": 21, "cohesive_energy_eV_per_atom": 4.4, "band_gap_eV": 0.0, "states_at_fermi_level_per_eV_per_atom": 0.59, "unenhanced_sommerfeld_coefficient_mJ_per_K2_per_mol_of_atoms": 1.38, "density_g_per_cm3": 10.05, "volume_Å3_per_atom": 19.93, "magnetic_order": "none", "formation_energy_with_spin_orbit_eV_per_atom": -0.871, "band_gap_with_spin_orbit_eV": 0.0, "states_at_fermi_level_with_spin_orbit_per_eV_per_atom": 0.64, "dimensions_of_bonding": 3, "is_polar": false, "nearest_neighbours_Å": {"Sc–Au": 2.85, "Ca–Au": 3.06}, "neighbours": {"Ca": "8 Au (4 at 3.06 and 4 at 3.13 Å) and 6 Sc (4 at 3.34 and 2 at 3.45 Å)", "Sc1": "8 Au (4 at 2.87 and 4 at 3.00 Å), 4 Sc at 3.43 Å and 2 Ca at 3.45 Å", "Sc2": "8 Au (2 at 2.89 and 6 at 2.90 Å) and 6 Sc (2 at 3.42, 2 at 3.43 and 2 at 3.46 Å)", "Sc3": "8 Au (2 at 2.85, 2 at 2.99 and 4 at 3.04 Å), 2 Ca at 3.34 Å and 4 Sc (2 at 3.42 and 2 at 3.46 Å)", "Au1": "6 Sc (2 at 2.87, 2 at 2.90 and 2 at 2.99 Å), 2 Ca at 3.06 Å and 5 Au (1 at 3.12 and 4 at 3.49 Å)", "Au2": "7 Sc at 2.85 to 3.04 Å, 1 Ca at 3.13 Å and 5 Au (1 at 3.22, 2 at 3.23 and 2 at 3.49 Å)"}, "lowest_mixture_of_other_formulas": [{"formula": "ScAu", "space_group": "Cmcm", "share_of_atoms": 0.833, "formation_energy_eV_per_atom": -0.86, "structure_is_by_analogy": true}, {"formula": "CaAu", "space_group": "P2_1/m", "share_of_atoms": 0.167, "formation_energy_eV_per_atom": -0.853, "structure_is_by_analogy": true}], "energy_above_that_mixture_meV_per_atom": 21}, "structure": {"cell": {"a": 4.812, "b": 6.906, "c": 14.39}, "sites": [["Ca", "2a", 0, 0, 0], ["Sc", "2d", 0.5, 0, 0.5], ["Sc", "4i", 0, 0, 0.3302], ["Sc", "4j", 0.5, 0, 0.1609], ["Au", "4h", 0, 0.2257, 0.5], ["Au", "8l", 0, 0.267, 0.1757]], "relaxed_in": "r²SCAN", "before_relaxation": {"source": "a calculated one from the Alexandria database", "space_group": "Immm", "cell": {"a": 4.846, "b": 6.914, "c": 14.552}, "sites": [["Ca", "2a", 0, 0, 0], ["Sc", "2d", 0.5, 0, 0.5], ["Sc", "4i", 0, 0, 0.3311], ["Sc", "4j", 0.5, 0, 0.1618], ["Au", "4h", 0, 0.2285, 0.5], ["Au", "8l", 0, 0.2643, 0.175]]}}, "notes_on_the_results": {"notes": ["The ScAu in the mixture lies 5 meV per atom below a measured form, which is in space group Pm-3m (COD 1510291).", "No lower state came from starting with parallel or opposed spins."]}, "run_times": {"relaxation_and_ground_state": ["The learned potential PET-MAD, first guess at the structure, which DFT may not use (12 atoms): 11 s on 4 vCPUs (AMD EPYC).", "Our DFT code, r²SCAN single point, 10 runs (12 atoms): from 10 s (135 k-points, light settings) to 55 s (135 k-points, spin-polarised, light settings) on 4 vCPUs, summing to 4.0 min.", "Our DFT code, r²SCAN single point (12 atoms, 432 k-points): 12 s on 16 vCPUs (AMD EPYC).", "Our DFT code, r²SCAN relaxation (12 atoms, 160 k-points, 4 steps): 13 s on 16 vCPUs (AMD EPYC).", "Our DFT code, r²SCAN single point with band energies (12 atoms, 192 k-points, bands at 175 k-points): 27 s on 16 vCPUs (Intel Xeon).", "Our DFT code, r²SCAN single point with density of states (12 atoms, 72 k-points, 576-point k-mesh for the density of states): 22 s on 16 vCPUs (Intel Xeon).", "Our DFT code, r²SCAN+SOC single point with density of states (12 atoms, 72 k-points, 576-point k-mesh for the density of states): 34 s on 16 vCPUs (AMD EPYC).", "Together these used 45 vCPU-minutes."]}}